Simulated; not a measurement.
{"material": "amorphous Nd₀.₉Sc₀.₁O₁.₅ on GaN", "family": "amorphous insulators on GaN and silicon carbide", "design": {"channel": "GaN", "host": "Nd", "guest": "Sc", "share": 0.1, "nitrogen": 0}, "what": "one cell of amorphous Nd₀.₉Sc₀.₁O₁.₅", "formula": "Nd34Sc4O57", "method": "Quenched from the melt with the learned potential PET-MAD, which also gave the vibrations, and relaxed with its cell in r²SCAN (our DFT code). The gap with vibrations is from one snapshot, so its difference from the gap at rest is noisy. A gap is at Γ. It passes over one filled level for every 20 anions, and up to as many empty ones that are spread over fewer than ten atoms. The optical permittivity is from r²SCAN in VASP.", "check_against_measurements": {"summary": "Barriers for holes were compared with 18 photoemission values from three groups, mostly of simple oxides on GaN. A change of insulator within one group's values was 0.63 eV off, against 1.03 eV for predicting no change, but among the metal oxides alone it was hardly better than predicting no change. Barriers for electrons failed the same check (1.6 eV off, no better than no change), and oxynitrides, the interface's own dipole and the other properties are unchecked.", "properties": {"barrier for holes": {"bar": "missed, with an error in a change of 0.63 eV, where 0.5 was allowed and predicting no change gives 1.03", "least_change_taken_as_resolved": "0.65 eV"}}, "failed": {"barrier for electrons": "an error in a change of 1.63 eV, against a bar of 0.50 and 1.60 for predicting no change"}}, "known_limit": "Against 12 measured cases on GaN and SiC, ten of this method's conduction edges were within about 0.8 eV, as often high as low. MgO's was about 3 eV too low, and that of an oxide of Al and Ti 1.5 eV too high. So a change in the barrier for electrons between insulators was no better than predicting none. Where our DFT code holds a lanthanide's 4f shell in the core, it uses pslibrary's PAW files with an added f projector. That projector was set by agreement with VASP, so a repeat in VASP isn't wholly independent.", "caveats": ["The learned potential treated Nd as La. DFT has Nd with its 4f shell in the core, so the edges leave out any 4f levels.", "By our own rule, a cell is partly crystallised if its cations' strongest Bragg peak is over half a perfect crystal's. Glassy ones have 0.15 to 0.4 of it, and some lie between.", "The hybrid's gaps of these glasses can miss those of real films by about 2 eV either way. Silica's is 9.9 eV against a measured 8.9 (Afanas'ev and Stesmans, 2000), and MgO's barriers on GaN are 2.3 eV for holes and 0.1 for electrons, against a measured 1.2 and 2.8 (Supardan and colleagues, 2019)."], "quench_ps": 13.8, "partly_crystallised": false, "density_g_cm3": 6.429, "optical_permittivity_zz": 4.219, "gap_ev": {"r2scan": 3.65, "hse06": 4.605, "dielectric_dependent_pbe0": 5.228, "dielectric_dependent_pbe0_with_vibrations": 5.074}, "cations": {"Nd": {"anions_around": 6.382, "median_bond_angstrom": 2.406}, "Sc": {"anions_around": 5.5, "median_bond_angstrom": 2.099}}, "largest_force_left_ev_angstrom": 0.031, "structure_from_learned_potential": {"lattice_angstrom": [[11.78, 0.0, 0.0], [0.0, 11.78, 0.0], [0.0, 0.0, 11.78]], "sites_fractional": [["O", 0.4591, 0.9137, 0.3133], ["Nd", 0.1874, 0.6048, 0.6286], ["Sc", 0.8699, 0.4551, 0.1143], ["O", 0.9764, 0.2535, 0.5184], ["Nd", 0.9748, 0.4574, 0.4345], ["Nd", 0.9774, 0.7853, 0.5093], ["O", 0.9592, 0.3764, 0.7825], ["O", 0.9027, 0.778, 0.1659], ["O", 0.0582, 0.0925, 0.2041], ["O", 0.8152, 0.8511, 0.4266], ["Nd", 0.7505, 0.196, 0.16], ["O", 0.0881, 0.0649, 0.6809], ["Nd", 0.6335, 0.5233, 0.9171], ["O", 0.7526, 0.102, 0.3431], ["Nd", 0.7143, 0.0444, 0.9079], ["Nd", 0.6245, 0.9152, 0.428], ["Nd", 0.8797, 0.0883, 0.6474], ["O", 0.7508, 0.4807, 0.5089], ["Nd", 0.7136, 0.2874, 0.4298], ["O", 0.7167, 0.8417, 0.8943], ["Nd", 0.3901, 0.6966, 0.3442], ["Nd", 0.8302, 0.722, 0.0003], ["O", 0.8601, 0.0415, 0.0679], ["O", 0.3738, 0.0546, 0.1115], ["O", 0.2253, 0.5711, 0.3066], ["O", 0.0483, 0.3593, 0.2828], ["O", 0.4598, 0.6025, 0.8697], ["O", 0.4812, 0.5112, 0.3838], ["Sc", 0.5288, 0.9891, 0.6847], ["O", 0.4873, 0.0429, 0.5343], ["Nd", 0.8371, 0.5051, 0.6874], ["O", 0.9003, 0.8645, 0.6861], ["O", 0.2362, 0.5054, 0.005], ["O", 0.6951, 0.3915, 0.7852], ["O", 0.4791, 0.6572, 0.1723], ["O", 0.2958, 0.2906, 0.3119], ["O", 0.727, 0.5792, 0.1185], ["O", 0.5955, 0.7172, 0.4189], ["Nd", 0.3518, 0.4214, 0.8564], ["Nd", 0.2018, 0.424, 0.1884], ["Nd", 0.4914, 0.217, 0.0372], ["Nd", 0.0608, 0.5312, 0.9041], ["O", 0.6127, 0.059, 0.0774], ["O", 0.57, 0.8213, 0.651], ["O", 0.4985, 0.4216, 0.029], ["Nd", 0.2477, 0.0054, 0.5714], ["O", 0.2551, 0.0512, 0.3745], ["Nd", 0.2186, 0.9661, 0.2056], ["Nd", 0.3298, 0.0305, 0.9079], ["O", 0.5593, 0.2614, 0.2247], ["O", 0.7409, 0.2231, 0.6073], ["O", 0.1521, 0.8175, 0.6084], ["O", 0.453, 0.4187, 0.67], ["O", 0.2604, 0.7769, 0.1802], ["O", 0.414, 0.846, 0.9496], ["Nd", 0.1099, 0.2845, 0.6692], ["Nd", 0.1164, 0.2008, 0.3754], ["O", 0.5249, 0.2746, 0.4815], ["O", 0.8779, 0.1487, 0.8398], ["O", 0.2172, 0.6955, 0.8144], ["Nd", 0.0758, 0.6974, 0.2265], ["O", 0.7754, 0.3875, 0.2482], ["O", 0.7074, 0.6431, 0.7337], ["O", 0.3594, 0.9469, 0.7263], ["Sc", 0.7335, 0.8197, 0.7269], ["Nd", 0.4046, 0.753, 0.7559], ["Nd", 0.3437, 0.6767, 0.0286], ["O", 0.6897, 0.8597, 0.233], ["Sc", 0.8294, 0.3148, 0.8871], ["O", 0.9425, 0.6359, 0.3614], ["O", 0.3757, 0.6472, 0.5648], ["O", 0.1872, 0.4503, 0.7622], ["Nd", 0.5712, 0.2626, 0.688], ["O", 0.018, 0.5381, 0.1082], ["Nd", 0.018, 0.1272, 0.0099], ["O", 0.9901, 0.6008, 0.5986], ["Nd", 0.4354, 0.1409, 0.3519], ["O", 0.6878, 0.2524, 0.973], ["O", 0.1425, 0.9804, 0.9564], ["O", 0.2548, 0.211, 0.5516], ["O", 0.9086, 0.2994, 0.0453], ["Nd", 0.8879, 0.9564, 0.2584], ["Nd", 0.5728, 0.5908, 0.563], ["Nd", 0.7569, 0.6882, 0.299], ["Nd", 0.5252, 0.8952, 0.1296], ["O", 0.1522, 0.4307, 0.524], ["Nd", 0.5697, 0.4681, 0.2123], ["O", 0.5252, 0.1031, 0.8213], ["O", 0.9858, 0.7137, 0.8937], ["O", 0.7048, 0.9955, 0.7026], ["O", 0.0593, 0.8683, 0.3336], ["Nd", 0.0793, 0.8559, 0.796], ["O", 0.3228, 0.2356, 0.9176], ["Nd", 0.3522, 0.3915, 0.4868], ["O", 0.842, 0.5006, 0.941]]}, "structure_after_r2scan": {"lattice_angstrom": [[11.537, -0.11, -0.103], [-0.11, 11.741, -0.002], [-0.103, -0.002, 11.435]], "sites_fractional": [["O", 0.4496, 0.908, 0.3143], ["Nd", 0.1856, 0.5993, 0.6214], ["Sc", 0.8869, 0.4489, 0.1274], ["O", 0.9712, 0.2435, 0.5113], ["Nd", 0.9591, 0.4582, 0.4347], ["Nd", 0.9766, 0.7826, 0.5074], ["O", 0.9652, 0.3786, 0.782], ["O", 0.907, 0.7861, 0.1602], ["O", 0.0568, 0.0947, 0.2071], ["O", 0.8173, 0.8595, 0.4274], ["Nd", 0.7515, 0.1968, 0.1624], ["O", 0.0893, 0.067, 0.6793], ["Nd", 0.6343, 0.521, 0.9179], ["O", 0.7515, 0.1002, 0.3458], ["Nd", 0.7158, 0.0433, 0.9108], ["Nd", 0.625, 0.9171, 0.4253], ["Nd", 0.8804, 0.0819, 0.6462], ["O", 0.7588, 0.4717, 0.5194], ["Nd", 0.713, 0.28, 0.4377], ["O", 0.7282, 0.8416, 0.9024], ["Nd", 0.3976, 0.6971, 0.3446], ["Nd", 0.8378, 0.7099, 0.9973], ["O", 0.8537, 0.0452, 0.0728], ["O", 0.3694, 0.0572, 0.1085], ["O", 0.2221, 0.5844, 0.3246], ["O", 0.0328, 0.3723, 0.2679], ["O", 0.4604, 0.6063, 0.8697], ["O", 0.4855, 0.5096, 0.3858], ["Sc", 0.5282, 0.9874, 0.6842], ["O", 0.4933, 0.0442, 0.5289], ["Nd", 0.8425, 0.5155, 0.7005], ["O", 0.904, 0.8666, 0.681], ["O", 0.2426, 0.5008, 0.0087], ["O", 0.6958, 0.3918, 0.7847], ["O", 0.4806, 0.6523, 0.17], ["O", 0.2949, 0.302, 0.3087], ["O", 0.7269, 0.577, 0.1196], ["O", 0.6001, 0.7174, 0.4217], ["Nd", 0.3549, 0.4229, 0.8575], ["Nd", 0.2009, 0.4411, 0.1987], ["Nd", 0.4932, 0.2143, 0.0341], ["Nd", 0.0679, 0.5293, 0.9006], ["O", 0.611, 0.0605, 0.0801], ["O", 0.5662, 0.8179, 0.653], ["O", 0.5023, 0.4156, 0.0256], ["Nd", 0.2403, 0.0077, 0.5681], ["O", 0.2506, 0.0607, 0.3726], ["Nd", 0.2154, 0.9676, 0.2061], ["Nd", 0.3226, 0.0308, 0.903], ["O", 0.5601, 0.2593, 0.2278], ["O", 0.7375, 0.2128, 0.6166], ["O", 0.1555, 0.8136, 0.6071], ["O", 0.4578, 0.4238, 0.6741], ["O", 0.2573, 0.7792, 0.1743], ["O", 0.4128, 0.8492, 0.9466], ["Nd", 0.1087, 0.283, 0.6643], ["Nd", 0.1162, 0.2134, 0.3687], ["O", 0.5218, 0.2773, 0.4868], ["O", 0.8826, 0.1455, 0.8405], ["O", 0.213, 0.6884, 0.8191], ["Nd", 0.0766, 0.7038, 0.2338], ["O", 0.7778, 0.3861, 0.2585], ["O", 0.7035, 0.6422, 0.7412], ["O", 0.3548, 0.9472, 0.7218], ["Sc", 0.7356, 0.8189, 0.7309], ["Nd", 0.3991, 0.7547, 0.7522], ["Nd", 0.3437, 0.6771, 0.025], ["O", 0.687, 0.8665, 0.23], ["Sc", 0.8313, 0.3146, 0.8861], ["O", 0.9336, 0.636, 0.3577], ["O", 0.376, 0.6422, 0.5668], ["O", 0.1914, 0.4496, 0.7548], ["Nd", 0.5686, 0.261, 0.6926], ["O", 0.0261, 0.5545, 0.1041], ["Nd", 0.0135, 0.1241, 0.0082], ["O", 0.9887, 0.5989, 0.5917], ["Nd", 0.432, 0.1473, 0.3552], ["O", 0.6893, 0.2485, 0.9722], ["O", 0.1366, 0.9754, 0.9538], ["O", 0.2599, 0.2134, 0.5523], ["O", 0.9154, 0.2978, 0.0494], ["Nd", 0.8877, 0.9578, 0.2591], ["Nd", 0.5749, 0.5878, 0.5697], ["Nd", 0.7514, 0.6967, 0.2917], ["Nd", 0.5171, 0.9007, 0.1273], ["O", 0.1458, 0.4233, 0.5153], ["Nd", 0.5733, 0.4618, 0.2141], ["O", 0.5261, 0.1013, 0.8235], ["O", 0.9722, 0.695, 0.8607], ["O", 0.7063, 0.9898, 0.7055], ["O", 0.0633, 0.8731, 0.3411], ["Nd", 0.0796, 0.8467, 0.7932], ["O", 0.3295, 0.2326, 0.9047], ["Nd", 0.3531, 0.3953, 0.4921], ["O", 0.8458, 0.4959, 0.9446]]}, "run_times": ["r²SCAN and HSE06 on the channel's crystal in our DFT code (4 atoms): 11 s on 16 vCPUs (Intel Xeon).", "melt, quench and vibrations of the glass with PET-MAD, 6 runs (95 atoms): 1,651 to 2,562 s each on 4 vCPUs (AMD EPYC).", "r²SCAN relaxation of the glass in our DFT code, 6 runs (95 atoms): 391 to 532 s each on 16 vCPUs (AMD EPYC, Intel Xeon).", "levels of the glass in our DFT code, once with HSE06 and twice with dielectric-dependent PBE0, 6 runs (95 atoms): 216 to 703 s each on 16 vCPUs (AMD EPYC, Intel Xeon).", "melt and quench of the insulator on the channel with PET-MAD, 10 runs (277 atoms): 896 to 1,455 s each on 16 vCPUs (AMD EPYC, Intel Xeon).", "r²SCAN relaxation of the stack in our DFT code, 10 runs (367 atoms): 586 to 1,243 s each on 16 vCPUs (AMD EPYC, Intel Xeon)."]}